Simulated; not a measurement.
{"formula": "WNi6Sb", "space_group": "Pmm2", "property": "Bader charges", "method": {"name": "r²SCAN, with Bader's analysis of the density", "program": "our DFT code", "known_error": "In our tests on over 100 crystals, our DFT code's and VASP's mean charges of an element differed by 0.01 e in the median, and by about 0.3 e at most, in perchlorates, where our DFT code's match a calculation with all the electrons."}, "notes": ["A Bader charge is not an oxidation state: in a salt it's usually smaller, and in an alloy it also counts how the atoms share the space.", "Our own script averages the atoms' charges, and gives any maximum of the density on a bond between two like atoms of a non-metal or metalloid to those atoms.", "Electrons between the atoms, as in an electride, count as an atom's unless the density has a maximum there.", "The values leave out spin–orbit coupling."], "values": {"mean_charges_e": {"W": 0.79, "Ni": -0.19, "Sb": 0.38}, "mean_basin_volumes_Å3": {"W": 13.9, "Ni": 11.1, "Sb": 15.7}}, "structure": {"cell": {"a": 4.228, "b": 5.112, "c": 4.449}, "sites": [["W", "1a", 0, 0, 0], ["Ni", "1b", 0, 0.5, 0.0105], ["Ni", "1c", 0.5, 0, 0.6732], ["Ni", "2g", 0, 0.2462, 0.4924], ["Ni", "2h", 0.5, 0.242, 0.1694], ["Sb", "1d", 0.5, 0.5, 0.6718]], "relaxed_in": "r²SCAN", "starting_structure": "a calculated one from the Open Quantum Materials Database"}, "ground_state": {"method": "r²SCAN", "program": "our DFT code", "energy_above_hull_meV_per_atom": 63, "magnetic_order": "none"}, "run_times": {"this_property": ["Our DFT code, r²SCAN single point with Bader charges (8 atoms, 896 k-points): 72 s on 4 vCPUs (AMD EPYC)."]}}